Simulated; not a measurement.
{"formula": "V3Ga", "space_group": "Pm-3n", "property": "relaxed structure and ground state", "method": {"name": "optB88-vdW", "program": "VASP 6.6.1", "in_general": "The crystal is relaxed with density functional theory in VASP, a plane-wave PAW code, using optB88-vdW, a nonlocal van der Waals functional, with spin. DFT starts from a learned potential's guess (PET-MAD or PET-OMat) where that lies near the starting structure, and from the starting structure too where the guess goes far. A few collinear magnetic orders are tried wherever a moment survives, and the relaxation keeps the starting symmetry unless such an order lowers it. All this is at 0 K, for perfectly ordered crystals, without zero-point energy, spin–orbit coupling or a Hubbard U. VASP gives the energies, forces and stresses, and our own optimiser moves the atoms and the cell, with the stress corrected for the finite cutoff."}, "values": {"volume_Å3_per_atom": 13.55, "density_g_per_cm3": 6.82, "formation_energy_eV_per_atom": -0.154, "band_gap_eV": 0.0, "magnetic_order": "none"}, "structure": {"cell": {"a": 4.768}, "sites": [["V", "6c", 0.25, 0, 0.5], ["Ga", "2a", 0, 0, 0]], "relaxed_in": "optB88-vdW", "starting_structure": "a calculated one from the Materials Project", "before_relaxation": {"space_group": "Pm-3n", "cell": {"a": 4.764}, "sites": [["V", "6c", 0.25, 0, 0.5], ["Ga", "2a", 0, 0, 0]]}}, "notes_on_the_results": {"notes": ["Relaxed V₃Ga: space group Pm-3n, 8 atoms in the primitive cell, 13.55 Å³ per atom, 6.82 g/cm³", "Neighbours: V has 10 V (2 at 2.38 and 8 at 2.92 Å) and 4 Ga at 2.67 Å. Ga has 12 V at 2.67 Å [icosahedron].", "Formation energy: −0.154 eV per atom, from bcc V (space group Im-3m) and α-Ga (space group Cmce).", "Magnetism: no moments. No lower state came from starting with parallel or opposed spins. The first, coarse run had moments, which died in the relaxation.", "Band gap (optB88-vdW): none, so it is a metal. The density of states at the Fermi level, averaged over about 0.1 eV, is 2.16 per eV per atom."]}, "run_times": {"this_calculation": ["VASP, optB88-vdW single point, 8 runs (8 atoms): from 25 s (256 k-points, light settings) to 3.2 min (256 k-points, spin-polarised, light settings) on 16 vCPUs, summing to 13 min.", "VASP, optB88-vdW single point, 3 runs (16 atoms, 128 k-points, spin-polarised, light settings): 3.6 to 8.8 min each on 32 vCPUs (AMD EPYC), summing to 16 min.", "The learned potential PET-OMat, finite-difference Hessian to precondition DFT's relaxation, 2 runs (8 atoms): 9 to 12 s each on 4 vCPUs (AMD EPYC).", "VASP, optB88-vdW relaxation, 2 runs (8 atoms, 256 k-points, spin-polarised, 3 steps): 5.4 to 5.7 min each on 16 vCPUs.", "VASP, optB88-vdW single point with band energies (8 atoms, 500 k-points, bands at 72 k-points): 96 s on 16 vCPUs (AMD EPYC).", "Together these used 16 vCPU-hours."]}}